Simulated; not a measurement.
{"formula": "DyCuCd", "space_group": "P-62m", "property": "Bader charges", "method": {"name": "r²SCAN, with Bader's analysis of the density", "program": "our DFT code", "known_error": "In our tests on ten compounds of lanthanides with 4f in the core, our DFT code's charge on the lanthanide was 0.03 to 0.08 e higher than VASP's, and no other element's differed by more."}, "notes": ["Sites are numbered by element in the order of the structure's list, and are given only where an element's atoms differ by 0.05 e or more.", "A Bader charge is not an oxidation state: in a salt it's usually smaller, and in an alloy it also counts how the atoms share the space.", "Our own script averages the atoms' charges, and gives any maximum of the density on a bond between two like atoms of a non-metal or metalloid to those atoms.", "Electrons between the atoms, as in an electride, count as an atom's unless the density has a maximum there.", "The remaining notes are on the crystal's structure and ground state.", "Dy is calculated as trivalent, with its 4f electrons held in the core, so their moment and levels are left out. Its PAW file is pslibrary's, regenerated with an added f projector that was set by agreement with VASP."], "values": {"mean_charges_e": {"Dy": 1.5, "Cu": -0.95, "Cd": -0.54}, "charges_of_unlike_sites_e": {"Cu1": -0.59, "Cu2": -1.13}, "mean_basin_volumes_Å3": {"Dy": 18.0, "Cu": 20.0, "Cd": 23.3}}, "structure": {"cell": {"a": 7.391, "c": 3.89}, "sites": [["Dy", "3f", 0.412, 0, 0], ["Cu", "1a", 0, 0, 0], ["Cu", "2d", "1/3", "2/3", 0.5], ["Cd", "3g", 0.75, 0, 0.5]], "relaxed_in": "r²SCAN", "starting_structure": "a calculated one from the Materials Project"}, "ground_state": {"method": "r²SCAN", "program": "our DFT code", "energy_above_hull_meV_per_atom": 3, "magnetic_order_without_4f_moments": "none"}, "notes_on_the_results": {"notes": ["The remaining notes are on the crystal's structure and ground state.", "In r²SCAN the crystal came out without moments, but a metal with much Dy can have a lower state with weak 5d moments, as the element has. Its formation energy, and any height above the hull, would then be slightly too high."]}, "run_times": {"this_property": ["Our DFT code, r²SCAN single point with Bader charges (9 atoms, 637 k-points): 48 s on 4 vCPUs (AMD EPYC)."]}}